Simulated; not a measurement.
{"formula": "TiO", "space_group": "C2/m", "property": "band gap", "method": {"name": "HSE06, without phonons or spin–orbit coupling", "program": "dft", "known_error": "In our tests HSE06 left no gap in two magnets that are measured to have one of about 1 eV or more."}, "notes": ["The calculation keeps the crystal's symmetry, so it could miss a gap that needs orbitals or charges to order, or atoms to pair.", "The remaining notes are on the crystal's structure and ground state.", "A real form can lie above another if it is made at high pressure or temperature. DFT can also misrank two forms, as r²SCAN puts rutile above anatase, and hcp Co above bcc.", "r²SCAN+U can choose the wrong magnetic order, or give one to a crystal that really has none.", "A U can give moments to a compound with one d electron that really has none, as it does the metal SrVO₃, and VO₂, whose ions really pair."], "caution": "The crystal's structure or ground state is in some doubt; see the notes after the results.", "values": {"sizes_of_the_largest_moments_within_atomic_spheres_μB": {"Ti": 0.6}}, "structure": {"cell": {"a": 9.478, "b": 4.163, "c": 5.914, "beta": 107.59}, "sites": [["Ti", "2a", 0, 0, 0], ["Ti", "4i", 0.3378, 0, 0.6703], ["Ti", "4i", 0.3565, 0, 0.1703], ["O", "2d", 0, 0.5, 0.5], ["O", "4i", 0.1766, 0, 0.3257], ["O", "4i", 0.1779, 0, 0.8508]], "relaxed_in": "r²SCAN+U (U = 1.4 eV on Ti)", "starting_structure": "a measured one from the Crystallography Open Database"}, "ground_state": {"method": "r²SCAN+U", "program": "dft", "energy_above_hull_meV_per_atom": 24, "band_gap_eV": 0.0, "magnetic_order": "antiferromagnetic"}, "notes_on_the_results": {"notes": ["The remaining notes are on the crystal's structure and ground state.", "Another structure of this formula, one from the Materials Project in space group P-62m, lies 11 meV per atom below the crystal.", "The lowest calculated mixture of competing phases rests on the fitted energy of Ti, with which that metal's compounds are usually off by 0.1 eV for each of its atoms, and seldom by over 0.3. Alloys and other metal-rich compounds of Ti are left out in r²SCAN+U, and one of them might lower the mixture.", "The crystal comes out as a metal with its U, which suits insulators: a U favours moments, and an order of charges or orbitals that would open a gap can be missed."]}, "run_times": {"this_property": ["HSE06 single point with band energies, 2 runs (20 atoms, 81 k-points, bands at 5 k-points, spin-polarised): 18 to 32 min each on 16 vCPUs (AMD EPYC).", "PBEsol+U single point, 2 runs (20 atoms, 16 k-points, spin-polarised): 16 to 20 s each on 4 vCPUs (AMD EPYC).", "PBEsol+U search for the lowest filling of the orbitals (20 atoms, 16 k-points, spin-polarised, light settings): 4.4 min on 4 vCPUs (AMD EPYC).", "Together these used 14 vCPU-hours."]}}